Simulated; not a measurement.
{"material": "Pnma ZrPtGe(001) on P6₃/mmc Ti₂AlC(0001)", "family": "joints between two conductors", "design": {"substrate": "Ti2AlC", "film": "ZrPtGe", "fit": 1}, "method": "One abrupt interface between two stoichiometric slabs in vacuum, at 0 K, with the film strained to the substrate. Indices are on the axes of each space group's standard setting. Each crystal was relaxed beforehand in r²SCAN+rVV10 in VASP. The learned potential PET-MAD ranked its faces and endings, and with D3 chose the arrangement, and but for magnetic metals and some other magnets set the film's thinning and inner displacements and each slab's far face, which DFT holds as they are. r²SCAN+rVV10 in our DFT code (PAW, 480 eV, dipole correction) relaxed up to 6 Å on each side of the interface, and the same atoms of each slab alone, for up to three pairs of endings. The values are those of the pair with the highest work of separation less the cost of its two cuts, which is the potential's less what the bare slabs gain in DFT.", "check_against_measurements": {"summary": "The works were compared with published values for 30 pairs. The 6 pairs of solid elements, whose values rest on estimated surface energies, were 0.27 J/m² off (root mean square), but the 24 of a metal on a carbide, nitride or boride, mostly measured as liquid drops and then raised by 28% (the median by which the solid metals' calculated surface energies exceed their liquids' measured surface tensions), were 1.3 J/m² too high on average, and their differences hardly beat predicting none (1.15 against 1.26 J/m²). The work functions of 41 faces, nearly all of elements, were 0.31 eV off, and 0.11 eV too low on average. Works between other compounds, and the distance, are unchecked. About a fifth of the library was added after this comparison: most of its magnets, ordered alloys and semimetals, every crystal of over 24 atoms, and those with Pr, Nd or a noble gas.", "properties": {"work of separation": {"bar": "missed, with an error in a change of 1.18 J/m², against a bar of 0.45 and 1.44 for predicting no change", "least_change_taken_as_resolved": "1.45 J/m²"}, "contact potential": {"bar": "missed, with an error in a change of 0.41 eV, against a bar of 0.30 and 0.82 for predicting no change", "least_change_taken_as_resolved": "0.45 eV"}}}, "warnings": ["Nothing tests how far the two crystals would react in time, or whether this interface could be grown. Other faces, endings or oxygen contents can give very different values."], "substrate": {"formula": "Ti2AlC", "space_group": "P6_3/mmc", "lattice_lengths_A": [3.052, 3.052, 13.682], "face": "(0001)", "cells_in_the_ending": 1, "outer_planes_before_relaxing": "Ti, C at 1.1 Å, Ti at 2.3 Å", "on_the_relaxed_bare_face": "each element's outermost atom lies at a depth of 0.0 Å for Ti, 1.1 Å for C and 4.6 Å for Al", "bare_work_function_eV": 4.82}, "film": {"formula": "ZrPtGe", "space_group": "Pnma", "lattice_lengths_A": [6.677, 3.977, 7.685], "face": "(001)", "cells_in_the_ending": 1, "outer_planes_before_relaxing": "Pt, Ge at 0.4 Å, Zr at 0.9 Å, Zr at 1.9 Å", "on_the_relaxed_bare_face": "each element's outermost atom lies at a depth of 0.0 Å for Pt, 0.0 Å for Ge and 0.7 Å for Zr", "note": "The lattice lengths are the unstrained crystal's, and the bare levels the strained film's.", "bare_work_function_eV": 4.49}, "fit": "2 cells of ZrPtGe(001) on 7 of Ti₂AlC(0001), with [1-10] along [5-4-10], in 56.5 Å² and 92 atoms; the film is strained by +4.7% and +1.5% in the plane and −2.1% along its normal", "values": {"work_of_separation_J_per_m2": 4.4, "shortest_distance_across_A": 2.47, "contact_potential_eV": -0.34}, "standard_errors": {"work_of_separation_J_per_m2": 0.1, "contact_potential_eV": 0.11, "shortest_distance_across_A": 0.01}, "definitions": {"work_of_separation_J_per_m2": "The energy to part the interface into two relaxed slabs, with the film still strained.", "shortest_distance_across_A": "The shortest distance between an atom of the substrate and one of the film.", "contact_potential_eV": "The film's work function less the substrate's, on the bare faces that join.", "standard_errors": "Rough allowances for tied endings, a field in a slab, charge in r²SCAN's bands or a semimetal's gap on the k-mesh. They aren't statistical, and leave out the method's own error."}, "search": ["the learned potential PET-MAD, with D3's dispersion, relaxed 96 placings of 6 pairs of endings, and has a work of separation of 4.71 J/m² for this one", "Ti₂AlC ends, before relaxing and in one cell of its face, in Ti, C at 1.1 Å, Ti at 2.3 Å", "ZrPtGe ends, before relaxing and in one cell of its face, in Pt, Ge at 0.4 Å, Zr at 0.9 Å, Zr at 1.9 Å"], "other_endings": ["in the same DFT with ZrPtGe ending in Pt, Pt at 1.0 Å, Ge at 1.4 Å, Zr at 1.9 Å, which ranks 0.20 J/m² behind: contact potential −0.11 eV and work of separation 4.19 J/m², with a bare work function of 4.71 eV for ZrPtGe and Pt–Ti nearest across (its joined cell's furthest atom, of Pt, moved 0.69 Å; less sure, for the start of a reaction or of mixing)", "in the same DFT with Ti₂AlC ending in Al, Ti at 2.3 Å and ZrPtGe ending in Pt, Pt at 1.0 Å, Ge at 1.4 Å, Zr at 1.9 Å, which ranks 0.94 J/m² behind: contact potential +0.43 eV and work of separation 3.48 J/m², with a bare work function of 4.28 eV for Ti₂AlC, a bare work function of 4.71 eV for ZrPtGe and Pt–Al nearest across (its joined cell's furthest atom, of Al, moved 0.70 Å)", "another pair of endings ties with the first, in this ranking or in the potential's alone, so its values could have come first"], "bonding": "shortest distance across 2.47 Å (Pt–Ti, the film's atom first); contacts within 1.17 times their covalent radii and 0.7 Å of both atoms' shortest: Pt–Ti 10.6 per nm² at 2.47–3.04 Å, Ge–Ti 10.6 per nm² at 2.59–3.04 Å, Zr–Ti 7.1 per nm² at 3.09–3.30 Å", "structure": {"cell_A": [[-1.526, 7.929, 0.0], [-6.104, -5.286, 0.0], [0.0, 0.0, 38.4]], "symbols": "Al Ti C Ti Al Ti C Ti Al Ti C Ti Al Ti C Ti Al Ti C Ti Al Ti C Ti Al Ti C Ti Al Ti C Ti Al Ti C Ti Al Ti C Ti Al Ti C Ti Al Ti C Ti Al Ti C Ti Al Ti C Ti Pt Ge Zr Zr Ge Pt Pt Ge Zr Zr Ge Pt Pt Ge Zr Zr Ge Pt Pt Ge Zr Zr Ge Pt Pt Ge Zr Zr Ge Pt Pt Ge Zr Zr Ge Pt", "substrate_atoms": 56, "positions_from_the_learned_potential_A": [[-4.57, -0.88, 7.59], [-3.05, -1.76, 9.82], [-4.58, -2.64, 10.98], [-4.58, -0.88, 12.13], [-3.05, -1.76, 14.38], [-4.58, -0.88, 16.61], [-4.59, -2.66, 17.75], [-3.08, -1.77, 18.87], [-6.1, 1.76, 7.59], [-4.58, 0.88, 9.82], [-6.1, -0.0, 10.98], [-6.1, 1.76, 12.13], [-4.58, 0.88, 14.38], [-6.11, 1.77, 16.64], [-6.12, 0.01, 17.76], [-4.57, 0.84, 18.88], [-3.05, 1.76, 7.59], [-1.52, 0.88, 9.82], [-3.05, -0.0, 10.98], [-3.05, 1.76, 12.13], [-1.53, 0.88, 14.38], [-3.03, 1.77, 16.65], [-3.03, -0.0, 17.72], [-1.47, 0.88, 18.97], [-4.57, 4.4, 7.59], [-3.05, 3.52, 9.82], [-4.58, 2.64, 10.98], [-4.58, 4.4, 12.13], [-3.05, 3.52, 14.38], [-4.58, 4.38, 16.64], [-4.56, 2.63, 17.78], [-3.08, 3.54, 19.03], [-6.1, -3.53, 7.59], [-6.1, 3.52, 9.82], [-7.63, 2.64, 10.98], [-6.1, -3.52, 12.13], [-6.1, 3.52, 14.38], [-6.11, -3.53, 16.64], [-7.62, 2.65, 17.8], [-6.08, 3.51, 19.0], [-1.52, 4.4, 7.59], [-6.1, -1.76, 9.82], [-1.52, 2.64, 10.98], [-1.52, 4.4, 12.13], [-6.1, -1.76, 14.38], [-1.54, 4.4, 16.63], [-1.53, 2.64, 17.82], [-6.11, -1.75, 18.88], [-1.52, -0.88, 7.59], [-1.52, 6.17, 9.82], [-3.05, 5.29, 10.98], [-1.52, -0.88, 12.13], [-1.53, 6.17, 14.38], [-1.51, -0.88, 16.63], [-3.06, 5.27, 17.78], [-1.55, 6.15, 18.91], [-2.16, 5.42, 30.8], [-5.41, -3.19, 30.81], [-5.07, -0.49, 30.15], [-4.44, 4.95, 29.33], [-1.51, 4.65, 28.62], [-5.87, -2.65, 28.25], [-5.62, 0.15, 27.34], [-3.86, -1.89, 26.9], [-2.6, 5.91, 26.42], [-6.44, -2.0, 25.45], [-6.16, 0.75, 24.92], [-3.28, -2.48, 24.55], [-2.04, 5.24, 23.51], [-5.29, -3.27, 23.34], [-5.16, -0.5, 22.59], [-4.33, 4.9, 21.69], [-1.46, 4.58, 21.06], [-5.84, -3.05, 20.97], [-5.21, 2.77, 30.8], [-2.36, -0.54, 30.81], [-2.02, 2.15, 30.15], [-7.49, 2.31, 29.33], [-4.56, 2.01, 28.62], [-2.81, -0.01, 28.25], [-2.57, 2.79, 27.34], [-0.81, 0.76, 26.9], [-5.65, 3.26, 26.42], [-3.37, 0.62, 25.42], [-3.1, 3.39, 24.92], [-0.26, 0.13, 24.54], [-5.08, 2.59, 23.55], [-2.27, -0.6, 23.23], [-2.02, 2.19, 22.58], [-7.38, 2.19, 21.72], [-4.51, 2.14, 21.12], [-3.04, -0.13, 20.93]], "relaxed_positions_A": [[-4.57, -0.88, 7.59], [-3.05, -1.76, 9.82], [-4.58, -2.64, 10.98], [-4.58, -0.88, 12.13], [-3.05, -1.76, 14.38], [-4.58, -0.88, 16.62], [-4.59, -2.65, 17.76], [-3.09, -1.77, 18.9], [-6.1, 1.76, 7.59], [-4.58, 0.88, 9.82], [-6.1, -0.0, 10.98], [-6.1, 1.76, 12.13], [-4.58, 0.88, 14.38], [-6.1, 1.78, 16.66], [-6.11, 0.02, 17.8], [-4.55, 0.85, 18.91], [-3.05, 1.76, 7.59], [-1.52, 0.88, 9.82], [-3.05, -0.0, 10.98], [-3.05, 1.76, 12.13], [-1.53, 0.88, 14.38], [-3.03, 1.77, 16.66], [-3.03, 0.0, 17.74], [-1.47, 0.87, 19.0], [-4.57, 4.4, 7.59], [-3.05, 3.52, 9.82], [-4.58, 2.64, 10.98], [-4.58, 4.4, 12.13], [-3.05, 3.52, 14.38], [-4.57, 4.39, 16.65], [-4.57, 2.63, 17.81], [-3.09, 3.54, 19.03], [-6.1, -3.53, 7.59], [-6.1, 3.52, 9.82], [-7.63, 2.64, 10.98], [-6.1, -3.52, 12.13], [-6.1, 3.52, 14.38], [-6.1, -3.54, 16.65], [-7.61, 2.64, 17.81], [-6.08, 3.54, 19.0], [-1.52, 4.4, 7.59], [-6.1, -1.76, 9.82], [-1.52, 2.64, 10.98], [-1.52, 4.4, 12.13], [-6.1, -1.76, 14.38], [-1.54, 4.4, 16.66], [-1.54, 2.64, 17.84], [-6.11, -1.76, 18.89], [-1.52, -0.88, 7.59], [-1.52, 6.17, 9.82], [-3.05, 5.29, 10.98], [-1.52, -0.88, 12.13], [-1.53, 6.17, 14.38], [-1.52, -0.88, 16.65], [-3.06, 5.28, 17.81], [-1.55, 6.16, 18.93], [-2.12, 5.42, 30.84], [-5.37, -3.18, 30.85], [-5.03, -0.49, 30.19], [-4.4, 4.95, 29.38], [-1.47, 4.65, 28.66], [-5.83, -2.65, 28.29], [-5.58, 0.15, 27.38], [-3.82, -1.88, 26.94], [-2.56, 5.91, 26.46], [-6.4, -2.0, 25.49], [-6.12, 0.76, 24.96], [-3.26, -2.48, 24.57], [-2.0, 5.25, 23.53], [-5.27, -3.26, 23.37], [-5.12, -0.48, 22.63], [-4.32, 4.93, 21.72], [-1.46, 4.58, 21.07], [-5.71, -3.04, 20.97], [-5.17, 2.78, 30.84], [-2.32, -0.54, 30.85], [-1.98, 2.16, 30.19], [-7.45, 2.31, 29.38], [-4.52, 2.01, 28.66], [-2.78, -0.01, 28.29], [-2.53, 2.8, 27.38], [-0.77, 0.76, 26.94], [-5.61, 3.27, 26.46], [-3.33, 0.62, 25.48], [-3.06, 3.39, 24.96], [-0.24, 0.13, 24.56], [-5.02, 2.57, 23.58], [-2.26, -0.58, 23.27], [-1.96, 2.22, 22.62], [-7.4, 2.22, 21.73], [-4.45, 2.14, 21.15], [-2.94, -0.14, 20.93]], "largest_force_eV_per_A": 0.028}, "run_times": ["structure search with the learned potential PET-MAD and D3 (92 atoms): 259 s on 16 vCPUs (AMD EPYC).", "r²SCAN+rVV10 relaxation of a slab in our DFT code, 7 runs (36 to 92 atoms): 49 to 209 s each on 16 vCPUs (Intel Xeon).", "r²SCAN+rVV10 single point of a slab in our DFT code, 7 runs (36 to 92 atoms): 69 to 1,024 s each on 16 vCPUs (Intel Xeon)."]}